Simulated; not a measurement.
{"title": "On LaF₃(0001), one La atom takes 3 CH₃ in exchange for the surface's halide", "sort": "ligand exchange", "process": "A model of a step in thermal atomic layer etching. Materials and reagents are varied systematically, so this pair needn't be a known or workable etch.", "surface": "LaF₃(0001). The reacting atom is one of the top La atoms, chosen for its low coordination. It starts with 9 F as neighbours, of which no F is terminal.", "notation": "Each energy is that of its equation's right side less the left, so it's negative where energy is released. What isn't in square brackets is a gas.", "series": [{"series": "On fluorides and fluorinated surfaces, a metal atom takes 3 CH₃ in exchange for the surface's halide", "what_changes": "the surface", "here": "LaF₃(0001)"}, {"series": "On LaF₃(0001), one La atom takes 3 of an anionic ligand in exchange for the surface's halide", "what_changes": "the ligand", "here": "CH₃"}, {"series": "On LaF₃(0001), one La atom takes one CH₃ after another", "what_changes": "their number", "here": 3}, {"series": "On fluorides and fluorinated surfaces, a metal atom takes as many CH₃ as its valence", "what_changes": "the surface", "here": "LaF₃(0001)"}], "method": {"slab": "The slab was cut from the crystal, at r²SCAN+rVV10's lattice, as a stoichiometric and nonpolar one whose ending the learned potential PET-MAD chose. Both its sides were relaxed in r²SCAN+rVV10 before its lowest atoms were held. For this record DFT relaxed all but the 24 held atoms of the slab's 108 (La₂₇F₈₁), in a periodic cell of 12.39 by 12.39 Å at 60° (1.33 nm²) that is 30 Å high.", "dft": "Plane-wave PAW DFT in our DFT code, with a cutoff of 570 eV (around which the plane waves fade out), the Γ point alone, Gaussian smearing of 0.02 eV and a dipole correction. Each gas is one molecule in a box, at the same cutoff. Structures were converged on r²SCAN+rVV10's own forces, to 0.03 eV/Å unless a doubt says otherwise, by our optimiser, in which a learned potential only chooses the next point. Each energy is then a single point with a search for lower electronic states, magnetic ones included. The values in HSE06-D3(BJ), rev-vdW-DF2, RPBE and ωB97M-V are such single points on r²SCAN+rVV10's structures, and not those methods' own minima or saddles. RPBE has no dispersion term, so can put a state that dispersion binds, as it does a large adsorbed molecule, far too high.", "search": "Each changed surface was searched with the potential PET-MAD-S 1.6, learned from r²SCAN without spin, with D3(BJ) added, in 432 to 480 relaxations from random starts, short hot dynamics, ligands placed anew and hops of anions. Only forms in which every ligand is whole and bonded to the reacting atom, and no other metal atom has moved by over 1.6 Å, were counted. Those counts include a deeper search, from new starts and with more moves of anions, for the surface with 2 CH₃ on its La atom and 2 F fewer, the surface with 3 CH₃ on its La atom and 3 F fewer and the surface without its La atom and 3 F. The vacancy was also searched without the limit on moves, which gained 0.1 eV at most. Molecules' shapes and spins were searched with the learned potential OrbMol-v2. DFT relaxed the lowest one or few of each, and its own lowest is given. A lower form may exist.", "crystal": "The bulk crystal is LaF₃ in the space group P-3c1, relaxed in r²SCAN+rVV10, with a 4×4×3 mesh of k-points."}, "known_errors": ["This sort missed our check against the temperatures at which chlorosilanes and TiCl₄ begin to etch fluoride powders, which tests only an order. Over 17 cases, the energy of an atom's whole removal from one flat face in r²SCAN+rVV10 put 28 of 38 like pairs (74%) in the measured order, where the mark was 75% and chance gives 50%. Those cases rest on seven slabs, and no other ligand or sort of surface was tested.", "A search with twice the effort and another seed led DFT to a form of one of the changed surfaces over 0.1 eV lower in 11 of 46 repeated cases (by up to 1.33 eV). Those repeats were made without any deeper search. On halides, slabs with 1.5 to 2.1 times the atoms changed 12 cases' energies by 0.076 eV on average (2.1% of their mean size), and by at most 0.22. VASP, on the same structures and where it found the same total moments, changed 26 cases' energies by 0.035 eV on average (1.3% of their mean size), and by at most 0.18. A finer k-mesh changed 24 cases' energies by 0.007 eV on average (0.2% of their mean size), and by at most 0.08.", "With two or more ligands on the atom, one search alone can miss a far lower form. ", "Molecules and crystals passed our check of the changes between like cases, against measured or tabulated enthalpies, which include the vibrations that these energies lack. r²SCAN+rVV10's mean errors, with their shares of the enthalpies' mean size, were 0.17 eV (5%) for 19 sublimations of halides, 0.10 eV (9%) for 13 gaseous dimers and adducts, 0.31 eV (33%) for 9 gas reactions that each exchange two to four F for Cl (half of it from InF₃ alone) and 0.33 eV (35%) for 4 reactions that form gaseous acetylacetonates. In the first two groups its values mostly lie above the enthalpies. On r²SCAN+rVV10's structures the four shares were 4, 8, 50 and 52% in HSE06-D3(BJ); 11, 10, 39 and 46% in rev-vdW-DF2; 43, 42, 41 and 53% in RPBE; 4, 5, 35 and 24% in ωB97M-V.", "Energies are electronic ones, extrapolated to no smearing, with no zero-point, thermal or entropy terms and no spin–orbit coupling. They hold for this slab and coverage, and the slab's size wasn't varied for this case.", "These are differences between minima. No barrier was calculated, nor any decomposition of the ligands, and each gas is the one written molecule, though some would condense or form larger ones."], "values": [{"quantity": "energy to take up the last ligand from its acid", "definition": "[the surface with 2 CH₃ on its La atom and 2 F fewer] + CH₄ → [the surface with 3 CH₃ on its La atom and 3 F fewer] + HF", "eV": {"r²SCAN+rVV10": 3.51, "HSE06-D3(BJ)": 3.32, "rev-vdW-DF2": 3.38, "RPBE": 3.52, "ωB97M-V": 3.43}, "agreement": "The 4 methods with dispersion agree on the sign, and span 0.19 eV, or 5% of r²SCAN+rVV10's value. RPBE, without dispersion, has the same sign as r²SCAN+rVV10."}, {"quantity": "energy for the atom to leave with its ligands", "definition": "[the surface with 3 CH₃ on its La atom and 3 F fewer] → [the surface without its La atom and 3 F] + La(CH₃)₃", "eV": {"r²SCAN+rVV10": 5.27, "HSE06-D3(BJ)": 4.98, "rev-vdW-DF2": 4.44, "RPBE": 1.68, "ωB97M-V": 5.59}, "agreement": "The 4 methods with dispersion agree on the sign, and span 1.15 eV, or 22% of r²SCAN+rVV10's value. RPBE, without dispersion, has the same sign as r²SCAN+rVV10."}, {"quantity": "energy for the atom to leave as its plain halide", "definition": "[the starting surface] → [the surface without its La atom and 3 F] + LaF₃", "eV": {"r²SCAN+rVV10": 6.3, "HSE06-D3(BJ)": 5.88, "rev-vdW-DF2": 5.32, "RPBE": 3.04, "ωB97M-V": 6.5}, "agreement": "The 4 methods with dispersion agree on the sign, and span 1.18 eV, or 19% of r²SCAN+rVV10's value. RPBE, without dispersion, has the same sign as r²SCAN+rVV10."}, {"quantity": "energy of the whole removal from this site", "definition": "[the starting surface] + 3 CH₄ → [the surface without its La atom and 3 F] + La(CH₃)₃ + 3 HF", "eV": {"r²SCAN+rVV10": 14.88, "HSE06-D3(BJ)": 14.07, "rev-vdW-DF2": 13.77, "RPBE": 11.42, "ωB97M-V": 15.01}, "agreement": "The 4 methods with dispersion agree on the sign, and span 1.24 eV, or 8% of r²SCAN+rVV10's value. RPBE, without dispersion, has the same sign as r²SCAN+rVV10."}, {"quantity": "energy of the whole removal from the bulk crystal", "definition": "[one La atom's share of the bulk crystal] + 3 CH₄ → La(CH₃)₃ + 3 HF", "eV": {"r²SCAN+rVV10": 13.15, "HSE06-D3(BJ)": 12.61, "rev-vdW-DF2": 12.38, "RPBE": 10.76, "ωB97M-V": 13.24}, "agreement": "The 4 methods with dispersion agree on the sign, and span 0.86 eV, or 7% of r²SCAN+rVV10's value. RPBE, without dispersion, has the same sign as r²SCAN+rVV10."}, {"quantity": "energy to take up the last ligand from another reagent", "definition": "[the surface with 2 CH₃ on its La atom and 2 F fewer] + Al(CH₃)₃ → [the surface with 3 CH₃ on its La atom and 3 F fewer] + AlF(CH₃)₂", "eV": {"r²SCAN+rVV10": 1.34, "HSE06-D3(BJ)": 1.28, "rev-vdW-DF2": 1.28, "RPBE": 1.46, "ωB97M-V": 1.32}, "agreement": "The 4 methods with dispersion agree on the sign, and span 0.06 eV, or 4% of r²SCAN+rVV10's value. RPBE, without dispersion, has the same sign as r²SCAN+rVV10."}, {"quantity": "energy of the whole removal from this site by that reagent", "definition": "[the starting surface] + 3 Al(CH₃)₃ → [the surface without its La atom and 3 F] + La(CH₃)₃ + 3 AlF(CH₃)₂", "eV": {"r²SCAN+rVV10": 8.37, "HSE06-D3(BJ)": 7.96, "rev-vdW-DF2": 7.46, "RPBE": 5.24, "ωB97M-V": 8.66}, "agreement": "The 4 methods with dispersion agree on the sign, and span 1.20 eV, or 14% of r²SCAN+rVV10's value. RPBE, without dispersion, has the same sign as r²SCAN+rVV10."}], "notes": ["In the search for the surface with 2 CH₃ on its La atom and 2 F fewer, the learned potential met a form 1.53 eV below its own lowest, in which a ligand broke up or bonded to another atom than a metal's, and which DFT didn't calculate. That potential is unreliable where electrons pass to such a metal: it put a hydride on ZrF₄ 2.2 eV lower with its H moved to an F, which in r²SCAN+rVV10 is 2.7 eV higher.", "With 2 CH₃, a form with a ligand on a neighbouring atom may lie lower.", "In the search for the surface with 3 CH₃ on its La atom and 3 F fewer, the learned potential met a form 1.67 eV below its own lowest, in which a ligand broke up or bonded to another atom than a metal's, and which DFT didn't calculate. That potential is unreliable where electrons pass to such a metal: it put a hydride on ZrF₄ 2.2 eV lower with its H moved to an F, which in r²SCAN+rVV10 is 2.7 eV higher.", "With 3 CH₃, a form with a ligand on a neighbouring atom may lie lower."], "states": {"about": "All of these are r²SCAN+rVV10's, unless a key names another method. An atom's number is its place in the cell, and a bonded neighbour is any atom within about 1.3 times the sum of the covalent radii. A slab's gap and edges are those of the whole thin slab at its k-points, surface states and underside included, so they aren't the material's own. Where a molecule has no bound empty level, its LUMO is a state of its box. The dipole is the whole cell's, and is positive where its positive end is on top. Numbers differ from state to state. Positions are those of the reacting atom, its ligands and their bonded neighbours, or of the atoms around a vacancy, with the vacuum along +z.", "each": [{"state": "the starting surface", "formula": "La₂₇F₈₁", "bonded_neighbours_Å": {"La27": "9 F at 2.37 to 2.97"}, "bonds_that_tie_it_to_the_surface_Å": {"La27": [2.37, 2.41, 2.42, 2.43, 2.48, 2.49, 2.51, 2.59, 2.97]}, "bader_charges_e": {"La27": 2.39}, "gap_eV": {"r²SCAN+rVV10": 6.93, "HSE06-D3(BJ)": 9.03}, "band_edges_from_the_vacuum_eV": {"r²SCAN+rVV10": {"highest_filled": -8.97, "lowest_empty": -2.04}, "HSE06-D3(BJ)": {"highest_filled": -10.04, "lowest_empty": -1.01}}, "dipole_e_Å": 0.01, "positions_Å": "La27 4.07 2.27 14.47; F65 6.55 1.16 13.26; F75 4.26 2.13 12.07; F83 3.93 4.47 13.26; F84 1.91 1.52 13.26; F85 4.13 0.00 13.67; F86 2.06 3.58 15.10; F87 6.19 3.58 14.66; F98 5.65 0.96 15.67; F99 2.54 0.83 15.67"}, {"state": "the surface with 2 CH₃ on its La atom and 2 F fewer", "formula": "La₂₇C₂H₆F₇₉", "other_starts_relaxed_by_dft_lie_higher_by_eV": [0.0, 0.01, 0.34], "bonded_neighbours_Å": {"La27": "F84 2.38, F74 2.43, F85 2.49, F86 2.50, F82 2.53, F83 2.58, F97 2.85, C111 2.76, C107 2.85"}, "bonds_that_tie_it_to_the_surface_Å": {"La27": [2.38, 2.43, 2.49, 2.5, 2.53, 2.58, 2.85]}, "ligands'_bonds_to_metal_atoms_Å": ["CH₃: C107–La14 2.71, C107–La27 2.85", "CH₃: C111–La7 2.83, C111–La27 2.76"], "rise_from_its_starting_place_Å": 0.0, "bader_charges_e": {"La27": 2.28, "C107": -0.52, "C111": -0.49, "sum over the ligands": -1.32}, "gap_eV": {"r²SCAN+rVV10": 3.91, "HSE06-D3(BJ)": 5.47}, "dipole_e_Å": -0.03}, {"state": "the surface with 3 CH₃ on its La atom and 3 F fewer", "formula": "La₂₇C₃H₉F₇₈", "other_starts_relaxed_by_dft_lie_higher_by_eV": [0.0, 0.0, 0.01], "bonded_neighbours_Å": {"La27": "F84 2.39, F74 2.42, F83 2.49, F85 2.50, F82 2.58, F96 2.81, H116 2.64, C106 2.74, C114 2.95, C110 2.95"}, "bonds_that_tie_it_to_the_surface_Å": {"La27": [2.39, 2.42, 2.49, 2.5, 2.58, 2.81]}, "ligands'_bonds_to_metal_atoms_Å": ["CH₃: C106–La7 2.86, C106–La27 2.74", "CH₃: C110–La14 2.59, C110–La27 2.95", "CH₃: C114–La5 2.87, C114–La15 2.89, C114–La27 2.95"], "rise_from_its_starting_place_Å": 0.05, "bader_charges_e": {"La27": 2.24, "C106": -0.49, "C110": -0.52, "C114": -0.51, "sum over the ligands": -1.98}, "gap_eV": {"r²SCAN+rVV10": 3.88, "HSE06-D3(BJ)": 5.4}, "band_edges_from_the_vacuum_eV": {"r²SCAN+rVV10": {"highest_filled": -5.94, "lowest_empty": -2.06}, "HSE06-D3(BJ)": {"highest_filled": -6.46, "lowest_empty": -1.06}}, "dipole_e_Å": 0.01, "positions_Å": "La5 2.13 5.90 14.47; La7 6.28 -1.17 14.50; La14 2.15 -1.20 14.45; La15 -0.07 2.52 14.48; La27 4.14 2.16 14.52; F74 4.24 2.06 12.10; F82 3.86 4.43 13.33; F83 1.99 1.49 13.46; F84 4.19 -0.12 13.81; F85 6.18 3.60 14.72; F96 6.50 1.17 13.35; C106 5.79 0.95 16.35; H107 6.84 1.20 16.59; H108 5.22 1.69 16.95; H109 5.60 0.03 16.93; C110 2.66 0.43 16.40; H111 3.03 1.19 17.09; H112 1.58 0.35 16.64; H113 3.12 -0.50 16.79; C114 2.08 3.54 16.11; H115 1.46 2.80 16.64; H116 3.06 3.39 16.59; H117 1.75 4.47 16.60"}, {"state": "CH₄", "formula": "CH₄", "bonded_neighbours_Å": {"H1": "C2 1.09"}, "bader_charges_e": {"H1": -0.01, "C2": 0.02}}, {"state": "HF", "formula": "HF", "bonded_neighbours_Å": {"H1": "F2 0.92"}, "bader_charges_e": {"H1": 0.72, "F2": -0.72}}, {"state": "the surface without its La atom and 3 F", "formula": "La₂₆F₇₈", "other_starts_relaxed_by_dft_lie_higher_by_eV": [0.05, 0.15], "bonded_neighbours_Å": {"F82": "La15 2.37, La26 2.47, La14 2.67", "F73": "La25 2.37, La26 2.58, La24 2.66", "F81": "La5 2.45, La24 2.46, La22 2.61", "F94": "La7 2.43, La19 2.55, La25 2.61", "F84": "La19 2.33, La22 2.37", "F83": "La7 2.31, La14 2.42", "F95": "La14 2.32, La15 2.37", "La15": "8 F at 2.37 to 2.96"}, "gap_eV": {"r²SCAN+rVV10": 6.39, "HSE06-D3(BJ)": 8.53}, "dipole_e_Å": 0.2, "positions_Å": "La15 0.14 2.26 14.46; F73 4.30 2.24 11.92; F81 4.04 4.77 13.41; F82 2.01 1.29 13.35; F83 4.10 -0.75 15.29; F84 -5.83 3.83 15.07; F94 6.53 1.07 13.49; F95 1.17 0.60 15.81"}, {"state": "La(CH₃)₃", "formula": "LaC₃H₉", "bonded_neighbours_Å": {"La1": "C6 2.46, C2 2.46, C10 2.46"}, "bader_charges_e": {"La1": 1.84, "C2": -0.49, "C6": -0.49, "C10": -0.49}, "homo_lumo_gap_eV": {"r²SCAN+rVV10": 3.45, "HSE06-D3(BJ)": 3.88}, "positions_Å": "La1 9.21 7.34 9.07; C2 6.78 7.14 9.41; H3 6.43 6.11 9.28; H4 6.48 7.46 10.42; H5 6.22 7.76 8.70; C6 10.10 8.51 11.05; H7 10.94 7.97 11.50; H8 10.47 9.51 10.79; H9 9.34 8.63 11.83; C10 9.50 8.90 7.18; H11 8.53 9.24 6.80; H12 10.07 9.79 7.48; H13 10.03 8.45 6.33"}, {"state": "LaF₃", "formula": "LaF₃", "bonded_neighbours_Å": {"La1": "F2 2.10, F3 2.10, F4 2.10"}, "bader_charges_e": {"La1": 2.24, "F4": -0.75}}, {"state": "Al(CH₃)₃", "formula": "AlC₃H₉", "bonded_neighbours_Å": {"Al1": "C2 1.95, C10 1.95, C6 1.95"}, "bader_charges_e": {"Al1": 2.35, "C10": -0.75}}, {"state": "AlF(CH₃)₂", "formula": "AlC₂H₆F", "bonded_neighbours_Å": {"Al1": "F2 1.66, C3 1.94, C7 1.94"}, "bader_charges_e": {"Al1": 2.41, "F2": -0.89, "C7": -0.77}}]}, "run_times": ["r²SCAN+rVV10 relaxation in our DFT code, with the learned potential PET-MAD choosing the steps, 15 runs (104 to 117 atoms): 36 to 180 s each on 16 vCPUs (AMD EPYC, Intel Xeon).", "r²SCAN+rVV10 single point in our DFT code, with a search for lower electronic states, 15 runs (104 to 117 atoms): 54 to 200 s each on 16 vCPUs (AMD EPYC, Intel Xeon).", "search for low forms with the learned potential PET-MAD and D3(BJ), 9 runs (104 to 117 atoms): 1,152 to 3,701 s each on 16 vCPUs (AMD EPYC, Intel Xeon).", "search for low forms with the learned potential PET-MAD and D3(BJ) (108 atoms): 1,878 s on 32 vCPUs (AMD EPYC).", "rev-vdW-DF2 single point in our DFT code, with a search for lower electronic states, 5 runs (104 to 117 atoms): 42 to 128 s each on 16 vCPUs (AMD EPYC).", "RPBE single point in our DFT code, with a search for lower electronic states, 5 runs (104 to 117 atoms): 34 to 79 s each on 16 vCPUs (AMD EPYC, Intel Xeon).", "HSE06-D3(BJ) single point in our DFT code, with a search for lower electronic states, 2 runs (104 to 108 atoms): 15 to 16 s each on one H100.", "ωB97M-V single point in our DFT code, with a search for lower electronic states, 5 runs (104 to 117 atoms): 33 to 41 s each on one H200.", "HSE06-D3(BJ) single point in our DFT code, with a search for lower electronic states, 3 runs (104 to 117 atoms): 16 to 17 s each on one H200.", "search for a molecule's low forms with the learned potential OrbMol-v2, 6 runs (2 to 13 atoms): 12 to 26 s each on 8 vCPUs (AMD EPYC).", "r²SCAN+rVV10 relaxation of a molecule in our DFT code, with the learned potential OrbMol-v2 choosing the steps, 6 runs (2 to 13 atoms): 12 to 30 s each on 16 vCPUs (AMD EPYC).", "r²SCAN+rVV10 single point of a molecule in our DFT code, with a search for lower electronic states, 6 runs (2 to 13 atoms): 30 to 58 s each on 8 vCPUs (AMD EPYC).", "rev-vdW-DF2 single point of a molecule in our DFT code, with a search for lower electronic states, 6 runs (2 to 13 atoms): 18 to 33 s each on 8 vCPUs (AMD EPYC).", "RPBE single point of a molecule in our DFT code, with a search for lower electronic states, 6 runs (2 to 13 atoms): 9 to 19 s each on 8 vCPUs (AMD EPYC).", "HSE06-D3(BJ) single point of a molecule in our DFT code, with a search for lower electronic states, 5 runs (2 to 13 atoms): 19 to 41 s each on 8 vCPUs (AMD EPYC).", "ωB97M-V single point of a molecule in our DFT code, with a search for lower electronic states, 3 runs (2 to 5 atoms): 66 to 84 s each on 8 vCPUs (AMD EPYC).", "HSE06-D3(BJ) single point of a molecule in our DFT code, with a search for lower electronic states (13 atoms): 13 s on one H200.", "ωB97M-V single point of a molecule in our DFT code, with a search for lower electronic states, 3 runs (10 to 13 atoms): 19 to 29 s each on one H200.", "a run of our DFT code that needed more memory, 2 runs (10 to 13 atoms): 31 to 49 s each on 8 vCPUs (AMD EPYC).", "r²SCAN+rVV10 single point of the bulk crystal in our DFT code, with a search for lower electronic states (24 atoms): 11 s on 16 vCPUs (AMD EPYC).", "rev-vdW-DF2 single point of the bulk crystal in our DFT code, with a search for lower electronic states (24 atoms): 9 s on 16 vCPUs (AMD EPYC).", "RPBE single point of the bulk crystal in our DFT code, with a search for lower electronic states (24 atoms): 9 s on 16 vCPUs (AMD EPYC).", "HSE06-D3(BJ) single point of the bulk crystal in our DFT code, with a search for lower electronic states (24 atoms): 364 s on 16 vCPUs (AMD EPYC).", "ωB97M-V single point of the bulk crystal in our DFT code, with a search for lower electronic states (24 atoms): 36 s on one H200."]}